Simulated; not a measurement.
{"series": "Loss of NH2 from B(NH2)ₙCl₃₋ₙ as a radical, in the gas", "what_changes": "the number of NH2 ligands, n", "about": "These values are gathered from the members' own records, and the series may have further members that aren't given here. A pair of members is compared in the methods that have both. The methods disagree on it if two put it in opposite orders, each by more than any stated margin, and it's otherwise too close to tell if one is within that margin. Signs are counted likewise. A percentage is null where the mean size is within the margin. Agreement between methods doesn't show that they're right.", "quantities": [{"quantity": "the reaction's enthalpy at 298 K, in kJ/mol", "methods_and_checks": ["Single points, in Gaussian bases, on PBE0-D3(BJ) structures, with shared vibrational and spin–orbit terms. CCSD(T) is in a triple-zeta basis, with MP2's correction to quadruple zeta. A member may never have been made. The check that follows covers only the members that are marked as within it. On 36 measured main-group bond enthalpies (nearly all to H, halogens or alkyls, and none of them to Ga or In), ωB97M-V is off by a mean of 10 kJ/mol (3.1%), and passes the marks that were set beforehand."], "members": [{"member": "BCl2(NH2)", "ωB97M-V": 574.8, "PBE0-D3(BJ)": 553.6, "r²SCAN-D4": 534.8, "ωB97M(2)": 572.4, "CCSD(T)": 560.0}, {"member": "BCl(NH2)2", "ωB97M-V": 546.6, "PBE0-D3(BJ)": 524.8, "r²SCAN-D4": 506.9, "ωB97M(2)": 543.5, "CCSD(T)": 532.8}, {"member": "B(NH2)3", "ωB97M-V": 527.4, "PBE0-D3(BJ)": 504.5, "r²SCAN-D4": 487.5, "ωB97M(2)": 524.6, "CCSD(T)": 516.0}], "agreement": {"margin": 4.0, "all methods": {"on_each_member's_sign": {"agree": 3, "disagree": 0}, "on_each_pair's_order": {"agree": 3, "disagree": 0}}, "PBE0-D3(BJ) against ωB97M-V": {"on_each_member's_sign": {"agree": 3, "disagree": 0}, "on_each_pair's_order": {"agree": 3, "disagree": 0}, "mean_difference": -22.0, "mean_absolute_difference_as_percent_of_the_mean_size": 4.0, "mean_absolute_difference_in_changes_between_members_as_percent_of_their_mean_size": 3.6}, "r²SCAN-D4 against ωB97M-V": {"on_each_member's_sign": {"agree": 3, "disagree": 0}, "on_each_pair's_order": {"agree": 3, "disagree": 0}, "mean_difference": -39.9, "mean_absolute_difference_as_percent_of_the_mean_size": 7.3, "mean_absolute_difference_in_changes_between_members_as_percent_of_their_mean_size": 0.6}, "ωB97M(2) against ωB97M-V": {"on_each_member's_sign": {"agree": 3, "disagree": 0}, "on_each_pair's_order": {"agree": 3, "disagree": 0}, "mean_difference": -2.77, "mean_absolute_difference_as_percent_of_the_mean_size": 0.5, "mean_absolute_difference_in_changes_between_members_as_percent_of_their_mean_size": 1.5}, "CCSD(T) against ωB97M-V": {"on_each_member's_sign": {"agree": 3, "disagree": 0}, "on_each_pair's_order": {"agree": 3, "disagree": 0}, "mean_difference": -13.3, "mean_absolute_difference_as_percent_of_the_mean_size": 2.4, "mean_absolute_difference_in_changes_between_members_as_percent_of_their_mean_size": 7.2}}}, {"quantity": "the length of the bond that breaks, in Å", "methods_and_checks": ["Relaxed in PBE0-D3(BJ), in the DFT code. On 33 measured gas-phase bond lengths, PBE0-D3(BJ) is off by a mean of 0.009 Å (0.5%), and passes the marks that were set beforehand."], "members": [{"member": "BCl2(NH2)", "PBE0-D3(BJ)": 1.384}, {"member": "BCl(NH2)2", "PBE0-D3(BJ)": 1.404}, {"member": "B(NH2)3", "PBE0-D3(BJ)": 1.426}]}]}